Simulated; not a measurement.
{"formula": "Ba3Sb2O", "space_group": "Pbam", "property": "point defect", "of": {"defect": "Ba vacancy", "site": ["Ba", "4g", 0.0289, 0.1734, 0]}, "method": {"name": "r²SCAN+rVV10 supercell at one k-point, searched from several starting structures in PBEsol, corrected for its size, and set against HSE06's band edges", "program": "VASP 6.6.1, with our DFT code for the band edges and the permittivity, and pydefect 0.10.1 for the correction"}, "notes": ["Charges from +2 to −2 were calculated, in a supercell of 48 atoms whose images lie 10.2 Å apart. There, at one mean-value k-point, away from Γ, VASP relaxed nine defect structures with PBEsol, and then, with r²SCAN+rVV10, the best at each charge that the defect held. A relaxation stops, often at its first step in the second functional, once it is predicted to gain under 4 meV more in the first or 8 meV in the second, and that gain is counted. One that runs out of steps may have up to 50 meV left. The size correction (after Kumagai and Oba) uses a static permittivity of 15.3 to 17.3 by axis. Of three sites it is on the one that is lowest at a charge of 0, by 0.12 and 0.42 eV in PBEsol. Its other charges were started only there, and on another site its levels may differ.", "Two or more of the vacancy's holes can bond the anions around it in many ways, and the search began from few of those. In our tests on cations' vacancies a wider one lowered some states by over 1 eV, and changed the stable charges of 25 of 38, mostly by adding a positive one low in the gap. So at the charges that hold that many holes the energy may be too high, and a stable charge or a level may be missing or wrong. Whether a charge more positive than −1 is stable isn't known, since that turns on an energy that this method can't give.", "O₂ is taken as no richer than at 1000 K and 1 bar, and all else is at 0 K.", "Only the nearest neighbours are listed, so longer bonds may be left out.", "The remaining notes are on the crystal's structure and ground state.", "Without spin–orbit coupling, a narrow gap in r²SCAN+rVV10 of a compound of Sb, Te, Hg or Tl can be too wide as well as too narrow."], "caution": "Some of these results are doubtful; see the notes after them.", "structure": {"cell": {"a": 12.45, "b": 12.689, "c": 5.087}, "sites": [["Ba", "4g", 0.0289, 0.1734, 0], ["Ba", "4g", 0.1812, 0.5157, 0], ["Ba", "4h", 0.2445, 0.7391, 0.5], ["Sb", "4h", 0.0121, 0.3879, 0.5], ["Sb", "4h", 0.1121, 0.9785, 0.5], ["O", "4g", 0.2299, 0.1942, 0]], "relaxed_in": "r²SCAN+rVV10", "starting_structure": "a measured one from the Crystallography Open Database"}, "values": {"host_band_gap_eV": 0.95, "stable_charges": [-1, -2], "further_charges_may_be_stable": true, "transition_levels": [{"charges": "-1/-2", "above_valence_band_eV": null, "below_conduction_band_eV": null}], "formation_energy_with_fermi_level_at_valence_band_top_eV": {"-1": null, "-2": 2.29}, "formation_energy_with_fermi_level_in_mid_gap_eV": 1.34, "growth_for_these_energies": {"favours_the_defect": "most", "chemical_potentials_from_elements_at_0_K_eV": {"Ba": -2.27}, "in_equilibrium_with": ["solid BaO from the Materials Project", "solid Ba₃Sb₄O from the Materials Project"]}, "opposite_growth": {"chemical_potentials_from_elements_at_0_K_eV": {"Ba": -1.98}, "in_equilibrium_with": ["solid Ba₄Sb₂O (structure by analogy)"], "adds_to_formation_energy_eV": 0.29}}, "ground_state": {"method": "r²SCAN+rVV10", "program": "our DFT code", "energy_above_hull_meV_per_atom": 0, "magnetic_order": "none"}, "notes_on_the_results": {"notes": ["Aligned by the mean electrostatic potential, HSE06's valence-band top lies 0.20 eV below r²SCAN+rVV10's, and its conduction-band bottom 0.17 eV above r²SCAN+rVV10's, whose gap is 0.59 eV with the supercell's settings. These values leave out spin–orbit coupling, which narrows the ground state's gap by 0.05 eV. Unless it is said below, a deep level stays put while those edges move, so its depth changes by that edge's shift.", "The level (−1/−2) isn't settled: at a charge of −1, its hole might trap itself in so polar a crystal, and no distortion that would trap it was calculated. It isn't known whether the defect can turn positive.", "At a charge of −2, one O atom nearby moves 1.0 Å away from the site, and then has 4 Ba at 2.52 to 2.73 Å.", "These further numbers aren't settled. A state at a charge of −1 isn't counted, since a carrier might trap itself more deeply. If it is counted, then by r²SCAN+rVV10's own states, at 0, −1 and −2, (0/−1) lies 0.19 eV inside the valence band, and (−1/−2) lies 0.14 eV above the valence-band top. A carrier in a wide orbital is counted from its band edge there, and moves with it from r²SCAN to HSE06. The energy of so spread a hole depends on the cell. At its one k-point, the perfect crystal's highest filled level lies 0.26 eV below the valence-band top.", "These numbers aren't settled, and are only for information. With the Fermi level at the valence-band top, the formation energy came out at 2.13 eV or less at a charge of 0 and 2.16 eV or less at −1. A bound isn't a run's energy, but that of the next charge with a weakly bound carrier added."], "on_the_method": {"known_error": "This sort of defect wasn't checked systematically, but donors' levels deeper than 0.1 eV were 0.4 eV from measured ones on average, and anion vacancies' 0.6 eV; formation energies were 0.5 eV off for Schottky and Frenkel pairs, nearly all in halides, and a like calculation of neutral oxygen vacancies was 0.8 eV off."}}, "run_times": {"this_property": ["Our DFT code, r²SCAN single point (24 atoms, 12 k-points): 23 s on 4 vCPUs (AMD EPYC).", "Our DFT code, r²SCAN single point (24 atoms, 72 k-points): 17 s on 16 vCPUs (AMD EPYC).", "Our DFT code, r²SCAN single point with band energies, 4 runs (24 atoms, 32 k-points): from 22 s (bands at 34 k-points) to 46 s (bands at 67 k-points) on 16 vCPUs (AMD EPYC), summing to 1.9 min.", "Our DFT code, HSE06 single point with band energies (24 atoms, 8 k-points, bands at 4 k-points): 3.8 min on 32 vCPUs (AMD EPYC).", "Our DFT code, r²SCAN single point with band energies (24 atoms, 32 k-points, bands at 4 k-points): 16 s on 16 vCPUs (AMD EPYC).", "Our DFT code, r²SCAN DFPT Γ-point phonons, permittivity and Born charges with their ground state (24 atoms, 72 k-points, further k-points of its own for the field's response): 7.5 min on 16 vCPUs (AMD EPYC).", "pydefect, finite-size charge corrections, 8 runs: 2 s each on 4 vCPUs (AMD EPYC), summing to 16 s.", "Its runs, timed or not, include those on the perfect crystal, and any on an element, but not those behind its hull of competing phases."]}}